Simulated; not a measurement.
{"formula": "MoB2", "space_group": "R-3m", "property": "phonon spectrum", "method": {"name": "harmonic phonons by finite displacements in r²SCAN", "program": "The DFT code for the forces and phonopy 4.13 for the interpolation, with our own scripts for the force constants and sums", "known_error": "In our tests on crystals that r²SCAN makes metals without moments, the entropy at 298 K was typically 2% from the measured one and at worst 13% too low (13 crystals), the highest optical frequency at Γ, without any longitudinal shift, typically 4% and at worst 14% (14), and the zone's boundary wasn't tested."}, "notes": ["The force constants are from frozen waves at 8 distinct wavevectors, on a superlattice that is at least 12 Å across.", "The electrons are smeared by 0.15 eV, which weakens any anomaly that comes from the Fermi surface.", "The sums over the modes are given whether or not the crystal survives to each temperature, and leave out anharmonicity, thermal expansion and the electrons' part.", "The k-points can move a metal's low modes far: in our tests a denser mesh raised one by half in one metal, and made a large imaginary one real in another.", "An instability that the Fermi surface causes between the calculated wavevectors could be missed, as could a weak one to a uniform strain.", "The Debye temperature is that of a Debye spectrum with the same mean frequency, and can lie far from the usual one, which rests on the sound waves.", "The dispersion's lines are in the reciprocal axes of the conventional cell, and run from Γ up to the wave that doubles the primitive cell. A point with * is interpolated, which is least sure for the lowest branches, and can make a real mode imaginary.", "Wavevectors q are in the reciprocal axes of the conventional cell."], "structure": {"cell": {"a": 3.014, "c": 20.861}, "sites": [["Mo", "6c", 0, 0, 0.0755], ["B", "6c", 0, 0, 0.1816], ["B", "6c", 0, 0, 0.3322]], "relaxed_in": "r²SCAN", "starting_structure": "a calculated one from the Materials Project"}, "values": {"has_imaginary_modes": false, "highest_frequency_cm-1": 935, "optical_frequencies_at_gamma_cm-1": [193, 193, 280, 372, 372, 478, 478, 526, 534, 627, 627, 650, 702, 912, 912], "frequencies_at_zone_boundary_cm-1": {"q = (0, 0, 3/2)": [120, 120, 141, 141, 190, 222, 380, 380, 470, 470, 531, 537, 615, 626, 626, 694, 900, 900], "q = (0, 1/2, 1)": [193, 212, 213, 218, 248, 255, 445, 523, 526, 527, 581, 595, 654, 684, 690, 762, 855, 896], "q = (1/2, 0, 1/2)": [199, 200, 206, 220, 226, 272, 442, 504, 523, 525, 570, 598, 656, 679, 685, 758, 850, 897]}, "dispersion_cm-1": {"(ζ, 0, 0)": {"ζ = 0": [0, 0, 0, 193, 193, 280, 372, 372, 478, 478, 525, 534, 627, 627, 650, 702, 912, 912], "ζ = 3/8*": [192, 193, 213, 229, 230, 275, 434, 507, 520, 524, 541, 599, 651, 677, 685, 705, 876, 896], "ζ = 3/4": [172, 177, 206, 211, 232, 274, 417, 471, 503, 523, 532, 586, 620, 643, 669, 686, 896, 897], "ζ = 9/8*": [127, 128, 184, 186, 192, 255, 384, 411, 484, 507, 522, 542, 606, 632, 649, 692, 900, 902], "ζ = 3/2": [193, 212, 213, 218, 248, 255, 445, 523, 526, 527, 581, 595, 654, 684, 690, 762, 855, 896]}, "(ζ, ζ, 0)": {"ζ = 0": [0, 0, 0, 193, 193, 280, 372, 372, 478, 478, 525, 534, 627, 627, 650, 702, 912, 912], "ζ = 1/6*": [170, 188, 219, 225, 239, 279, 431, 482, 512, 518, 527, 602, 624, 655, 674, 679, 884, 907], "ζ = 1/4": [196, 218, 230, 235, 250, 278, 481, 518, 524, 538, 561, 591, 668, 670, 672, 717, 837, 924], "ζ = 1/3*": [222, 232, 233, 239, 248, 271, 510, 522, 527, 561, 561, 592, 666, 667, 680, 776, 776, 935], "ζ = 1/2": [193, 212, 213, 218, 248, 255, 445, 523, 526, 527, 581, 595, 654, 684, 690, 762, 855, 896]}, "(0, 0, ζ)": {"ζ = 0": [0, 0, 0, 193, 193, 280, 372, 372, 478, 478, 525, 534, 627, 627, 650, 702, 912, 912], "ζ = 3/8*": [35, 35, 58, 189, 189, 276, 373, 373, 477, 477, 520, 540, 627, 627, 646, 701, 910, 910], "ζ = 3/4*": [68, 68, 113, 176, 176, 263, 376, 376, 474, 474, 518, 545, 627, 627, 634, 698, 906, 906], "ζ = 9/8*": [99, 99, 157, 157, 161, 242, 379, 379, 471, 471, 523, 543, 620, 626, 626, 695, 902, 902], "ζ = 3/2": [120, 120, 141, 141, 190, 222, 380, 380, 470, 470, 531, 537, 615, 626, 626, 694, 900, 900]}}, "density_of_states": {"bin_width_cm-1": 50, "percent_of_modes": [0, 0, 1, 6, 19, 6, 0, 1, 3, 4, 17, 8, 4, 15, 2, 1, 2, 5, 5]}, "mean_frequency_cm-1": 494, "mean_frequency_by_element_cm-1": {"Mo": 232, "B": 625}, "debye_temperature_of_the_mean_frequency_K": 947, "widest_gap_cm-1": 92, "branch_groups": [{"branches": 6, "range_cm-1": [0, 280], "kinetic_energy_percent": {"Mo": 96}}, {"branches": 12, "range_cm-1": [372, 935], "kinetic_energy_percent": {"B": 98}}], "zero_point_energy_meV_per_atom": 91.8, "vibrational_free_energy_meV_per_atom": {"50 K": 92, "100 K": 91, "200 K": 87, "298 K": 77, "600 K": 17, "1000 K": -115}, "vibrational_entropy_J_per_K_mol_atoms": {"50 K": 0.2, "100 K": 1.8, "200 K": 6.8, "298 K": 12.2, "600 K": 25.6, "1000 K": 37.3}, "isochoric_heat_capacity_J_per_K_mol_atoms": {"50 K": 0.8, "100 K": 4.2, "200 K": 11.0, "298 K": 15.8, "600 K": 21.8, "1000 K": 23.7}, "isochoric_specific_heat_at_298_K_J_per_g_K": 0.404, "mean_on_site_force_constant_N_per_m": {"Mo": 332, "B": 263}, "rms_displacement_along_one_axis_at_298_K_Å": {"Mo": 0.044, "B": 0.059}, "rms_displacement_along_one_axis_at_0_K_Å": {"Mo": 0.029, "B": 0.052}, "rms_displacement_by_axis_at_298_K_Å": {"Mo": {"c": 0.042, "perpendicular to c": 0.044}, "B": {"c": 0.061, "perpendicular to c": 0.058}}}, "measured": ["Measured on MoB2 (phase not stated): Debye temperature 534 K (calorimetric, low-temperature heat capacity).", "Measured on MoB2 (phase not stated): Debye temperature 534 K (calorimetric, low temperature, acoustic modes only convention, low-temperature heat capacity)."], "ground_state": {"method": "r²SCAN", "program": "dft", "energy_above_hull_meV_per_atom": 0, "magnetic_order": "none"}, "notes_on_the_results": {"notes": ["The zone's boundary is listed only where a wave doubles the cell. The softest mode there has 88% of its kinetic energy on Mo and 12% on B, and moves the atoms mostly perpendicular to c."]}, "run_times": {"this_property": ["r²SCAN single point (6 atoms, 2,048 k-points): 9 s on 4 vCPUs (Intel Xeon).", "r²SCAN single point, 43 runs: from 7 s (6 atoms, 2,048 k-points) to 95 s (24 atoms, 512 k-points) on 16 vCPUs, summing to 34 min.", "phonopy, phonon spectrum and thermal properties from given force constants (6 atoms): 2 s on 4 vCPUs (AMD EPYC).", "phonopy, phonon density of states from given force constants (6 atoms): 2 s on 4 vCPUs (AMD EPYC).", "phonopy, phonon dispersion from given force constants (6 atoms): 2 s on 4 vCPUs (AMD EPYC).", "Together these used 9.1 vCPU-hours."]}}